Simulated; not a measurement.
{"formula": "BiBr2F", "space_group": "Immm", "property": "relaxed structure and formation energy", "method": {"name": "r²SCAN+rVV10", "program": "dft", "known_error": "On layered crystals in our tests, it missed measured formation enthalpies by 0.08 eV per atom and volumes by 1.9% on average. Its competing phases and elements may have used any of our builds. Put on one zero, their energies agreed within 0.13 meV per atom in nine of ten, but about one magnetic run in fifty ended in another state."}, "notes": ["The values with spin–orbit coupling rest on a further run, with no atom moved. All the others leave it out. In our tests on four compounds of Pb, formation energies lay 0.12 eV per atom below measured enthalpies on average without the coupling, and 0.03 below with it.", "The hull is built from a list of measured and predicted phases of these elements, in the same method. Most of those were relaxed by a learned potential and then loosely by DFT, which in a few left the potential's cell as it was.", "Without spin–orbit coupling, which lowers free atoms of Tl, Pb, Bi and Po, the cohesive energy is too high.", "The formation energy is relative to rhombohedral Bi, solid Br₂ and F₂ molecules.", "Our list of phases has no other structure of this formula, so none was compared.", "Without spin–orbit coupling, the gap in r²SCAN+rVV10 of a compound of Pb, Bi or Po can be far wider than the real one, as it is in PbTe and Bi₂Te₃.", "With spin–orbit coupling a gap in r²SCAN+rVV10 is usually too narrow, so it needn't be nearer the real one than the gap without."], "values": {"formation_energy_eV_per_atom": -1.372, "energy_above_hull_meV_per_atom": 60, "cohesive_energy_eV_per_atom": 2.97, "band_gap_eV": 3.0, "gap_is_direct": false, "least_direct_gap_eV": 3.08, "density_g_per_cm3": 5.46, "volume_Å3_per_atom": 29.46, "magnetic_order": "none", "formation_energy_with_spin_orbit_eV_per_atom": -1.261, "band_gap_with_spin_orbit_eV": 2.16, "least_direct_gap_with_spin_orbit_eV": 2.21, "dimensions_of_bonding": 2, "is_polar": false, "nearest_neighbours_Å": {"Bi–F": 2.25, "Bi–Br": 2.88}, "neighbours": {"Bi": "2 F at 2.25 Å (180° apart) and 4 Br at 2.88 Å [BiF₂Br₄ octahedron]", "Br": "2 Bi at 2.88 Å (93° apart)", "F": "2 Bi at 2.25 Å (180° apart)"}, "lowest_mixture_of_other_formulas": [{"formula": "BiBr3", "space_group": "C2/m", "share_of_atoms": 0.667, "formation_energy_eV_per_atom": -0.814, "structure_is_from": "the Materials Project"}, {"formula": "BiF3", "space_group": "Pnma", "share_of_atoms": 0.333, "formation_energy_eV_per_atom": -2.671, "structure_is_from": "the Materials Project"}], "energy_above_that_mixture_meV_per_atom": 60}, "structure": {"cell": {"a": 4.164, "b": 4.509, "c": 12.553}, "sites": [["Bi", "2a", 0, 0, 0], ["Br", "4j", 0.5, 0, 0.1584], ["F", "2d", 0.5, 0, 0.5]], "relaxed_in": "r²SCAN+rVV10", "before_relaxation": {"source": "a calculated one, made by putting other elements into a structure from the Materials Project or the Crystallography Open Database and relaxing it with the learned potential PET-OMat", "space_group": "C2/m", "cell": {"a": 16.635, "b": 4.577, "c": 4.179, "beta": 102.02}, "sites": [["Bi", "2a", 0, 0, 0], ["Br", "4i", 0.124, 0, 0.6032], ["F", "2b", 0, 0.5, 0]]}}, "notes_on_the_results": {"notes": ["DFT reaches this structure both by itself and after a learned potential has taken the relaxation's first steps. No distortion of lower symmetry was looked for, except any that an order of spins or orbitals brings, so the crystal may be unstable against one.", "The crystal's relaxation began in space group C2/m with 4 atoms in the primitive cell, and ended within 0.03 Å of the higher symmetry of space group Immm.", "Through its 4 Br and 2 F, Bi shares edges with 2 Bi, and corners with 2 Bi (Bi–F–Bi 180°).", "The strongest bonds, judged by their lengths, form layers, and the shortest contact between those is Br–Br at 3.83 Å.", "No moments survive from a start with parallel spins.", "The band gap is indirect, from a point near k = (0.21, 0.45, 0) to a point near k = (0, 0.3, 1). The least direct gap lies at the zone-boundary point k = (0, 0.5, 0.5). Here k is in the reciprocal axes of the conventional cell."]}, "run_times": {"relaxation_and_ground_state": ["r²SCAN+rVV10 single point, 3 runs (4 atoms): from 2 s (64 k-points) to 7 s (64 k-points, spin-polarised) on 4 vCPUs (Intel Xeon 6975P-C), summing to 13 s.", "r²SCAN+rVV10 relaxation, 5 runs (4 atoms): from 8 s (75 k-points, 2 steps) to 14 s (320 k-points, 4 steps) on 4 vCPUs, summing to 51 s.", "r²SCAN+rVV10 single point with band energies, 4 runs (4 atoms, 72 k-points): from 4 s (bands at 15 k-points) to 10 s (bands at 37 k-points) on 4 vCPUs, summing to 29 s.", "r²SCAN+rVV10+SOC single point with band energies, 2 runs (4 atoms, 64 k-points): 5 s (bands at 10 k-points) and 11 s (with a search for the band edges over many further k-points) on 4 vCPUs.", "Together these used 7.3 vCPU-minutes."]}}